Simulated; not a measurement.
{"formula": "Li2MnTiO4", "space_group": "I-4m2", "property": "orbital make-up of the electronic states", "method": {"name": "r²SCAN+U (U = 1.7 eV on Mn and 1.4 eV on Ti), with Löwdin's projections of the states", "program": "our DFT code", "known_error": "In our tests on eleven compounds of Cr to Ni, VASP's U, which acts on other orbitals than our DFT code's, gave the d states 1 to 9 points more of the valence edge, in one made the lowest empty state another band's, and moved the d states' centre up by up to 0.4 eV and the anion's p down by up to 0.6 in the five where those were compared, while another choice of orbitals often changes a share by 10 to 60% of itself."}, "notes": ["Our DFT code projects the states on free atoms' orbitals, made orthogonal by Löwdin's method, and our own script averages over energy, so counts and shares are approximate.", "A shell's centre is the mean energy of the middle 80% of its filled states, over all its element's atoms, and its marks are the means around their 10% and 90% points. Its count includes its share of the bonds, so a formally empty shell has one too.", "What a shell has below the lowest energy that is counted, as in the 2s bands of N, O and F, is left out, so its count can be short.", "Energies are from the valence-band top, and states are counted down to −12 eV. A shell may have gaps between its marks, so its centre is a mean and needn't be a level. Weight in a distant band can pull a mark far out, and the centre too.", "The U lowers the filled states of the shell that it acts on and raises the empty ones, so these figures depend on its size.", "The shares of the highest filled and the lowest empty state are means over any states that are degenerate with them. Those within 0.3 eV can differ, since a flatter band nearby can outweigh that state.", "The rest of the states lies in shells that aren't named, such as most elements' outer s, or in no orbital, as between the atoms. Most metals' empty p shells aren't projected on, so their neighbours' counts and shares take in part of that weight.", "The remaining notes are on the crystal's structure and ground state.", "In our tests on oxides of divalent Mn or Ni, the gap in r²SCAN with a U was mostly too narrow, by up to 1.8 eV.", "r²SCAN+U can choose the wrong magnetic order, or give one to a crystal that really has none."], "values": {"filled_shells": {"Mn 3d": {"electrons_per_atom": 5.2, "centre_eV": -2.74, "lower_mark_eV": -5.6, "upper_mark_eV": -0.4}, "Ti 3d": {"electrons_per_atom": 1.9, "centre_eV": -5.23, "lower_mark_eV": -6.3, "upper_mark_eV": -3.0}, "O 2p": {"electrons_per_atom": 5.1, "centre_eV": -4.32, "lower_mark_eV": -6.1, "upper_mark_eV": -2.3}}, "shares_within_0.3_eV_of_the_valence_band_top_percent": {"Mn 3d": 56, "O 2p": 32, "Ti 3d": 7, "the rest": 5}, "shares_within_0.3_eV_of_the_conduction_band_bottom_percent": {"Ti 3d": 96, "O 2p": 3}, "shares_of_the_highest_filled_state_percent": {"Mn 3d": 56, "O 2p": 37, "Ti 3d": 3, "the rest": 4}, "shares_of_the_lowest_empty_state_percent": {"Ti 3d": 100}}, "structure": {"cell": {"a": 4.048, "c": 9.369}, "sites": [["Li", "2a", 0, 0, 0], ["Li", "2c", 0, 0.5, 0.25], ["Mn", "2b", 0, 0, 0.5], ["Ti", "2d", 0, 0.5, 0.75], ["O", "4e", 0, 0, 0.2514], ["O", "4f", 0, 0.5, 0.5441]], "relaxed_in": "r²SCAN+U (U = 1.7 eV on Mn and 1.4 eV on Ti)", "starting_structure": "a calculated one from the Materials Project"}, "ground_state": {"method": "r²SCAN+U", "program": "our DFT code", "energy_above_hull_meV_per_atom": 57, "magnetic_order": "antiferromagnetic"}, "run_times": {"this_property": ["Our DFT code, r²SCAN+U single point with density of states (16 atoms, 180 k-points, 1,440-point k-mesh for the density of states, spin-polarised): 1.8 min on 16 vCPUs (Intel Xeon)."]}}